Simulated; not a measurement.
{"formula": "C8H5FO4", "space_group": "P2_1/m", "property": "Bader charges", "method": {"name": "r²SCAN+rVV10, with Bader's analysis of the density", "program": "our DFT code", "known_error": "In our tests on over 100 crystals, our DFT code's and VASP's mean charges of an element differed by 0.01 e in the median, and by about 0.3 e at most, in perchlorates, where our DFT code's match a calculation with all the electrons."}, "notes": ["Sites are numbered by element in the order of the structure's list, and are given only where an element's atoms differ by 0.05 e or more.", "A Bader charge is not an oxidation state: in a salt it's usually smaller, and in an alloy it also counts how the atoms share the space.", "Our own script averages the atoms' charges, and gives any maximum of the density on a bond between two like atoms of a non-metal or metalloid to those atoms.", "The remaining notes are on the crystal's structure and ground state.", "In a crystal of molecules, the gap in r²SCAN+rVV10 was typically 35 to 45% narrower than by G₀W₀ in our tests."], "values": {"mean_charges_e": {"C": 0.49, "H": 0.34, "O": -1.24, "F": -0.69}, "charges_of_unlike_sites_e": {"C1": 0.52, "C2": 0.02, "C3": 0.02, "C4": 0.0, "C5": 1.67, "H1": 0.14, "H2": 0.12, "H3": 0.66}, "mean_basin_volumes_Å3": {"C": 8.4, "H": 4.3, "O": 18.0, "F": 14.9}}, "structure": {"cell": {"a": 3.581, "b": 16.053, "c": 6.178, "beta": 93.38}, "sites": [["C", "2e", 0.0542, 0.25, 0.0582], ["C", "2e", 0.3472, 0.25, 0.657], ["C", "4f", 0.1253, 0.1742, 0.9624], ["C", "4f", 0.2729, 0.175, 0.7581], ["C", "4f", 0.3609, 0.0971, 0.644], ["H", "2e", 0.4663, 0.25, 0.5008], ["H", "4f", 0.0674, 0.1165, 0.0449], ["H", "4f", 0.358, 0.5212, 0.6564], ["O", "4f", 0.2709, 0.0283, 0.7427], ["O", "4f", 0.4887, 0.5988, 0.5305], ["F", "2e", 0.9049, 0.25, 0.2521]], "relaxed_in": "r²SCAN+rVV10", "starting_structure": "a measured one from the Crystallography Open Database"}, "ground_state": {"method": "r²SCAN+rVV10", "program": "our DFT code", "energy_above_hull_meV_per_atom": 186, "magnetic_order": "none"}, "notes_on_the_results": {"notes": ["The remaining notes are on the crystal's structure and ground state.", "Its volume ends 8% smaller than in the measured structure from which it began. The calculation leaves out thermal and zero-point expansion."]}, "run_times": {"this_property": ["Our DFT code, r²SCAN+rVV10 single point with Bader charges (36 atoms, 108 k-points): 19 s on 16 vCPUs (AMD EPYC)."]}}